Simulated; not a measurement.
{"formula": "TaCo", "space_group": "Pnma", "property": "magnetic ground state among collinear orders", "method": {"name": "r²SCAN", "program": "dft", "known_error": "On metals of V to Ni other than oxides and halides in our tests, it told rightly whether a magnet has a net moment or is an antiferromagnet in 82 of 96, made strong magnets' net moments 14% too large on average, and gave moments to 13 of 22 that have no magnetic order. Its competing phases and elements may have used any of our builds. Put on one zero, their energies agreed within 0.13 meV per atom in nine of ten, but about one magnetic run in fifty ended in another state."}, "notes": ["The moments are spins alone, and a site's is that within a sphere whose radius is about 0.4 of its atom's shortest bond.", "The values with spin–orbit coupling rest on a further run, with no atom moved and the spins started along c. All the others leave it out.", "r²SCAN puts the magnetic metals Cr, Fe and Co too low in energy beside many of their compounds, so one that has been made can seem unstable, most of all where that element is among its competing phases.", "Plain r²SCAN's moments in the antiferromagnetic metals that we tested were about right where the measured ones are large, but 1 to 2 μB too high where those are about 2 μB or less. Plain r²SCAN also gives moments, small or large, to many metals that have no magnetic order."], "caution": "Some of these results are doubtful; see the notes after them.", "values": {"magnetic_order": "antiferromagnetic", "kind_of_order_is_decided_in_this_method": true, "net_moment_μB_per_formula_unit": 0.0, "site_moments_μB": {"Ta": [0.04, -0.04], "Co": [0.98, -0.98]}, "with_spin_orbit": {"sizes_of_spin_moments_μB": {"Co": 0.97}}, "without_it_on_the_same_k_points": {"sizes_of_spin_moments_μB": {"Co": 0.98}}, "list_of_orders": [{"order": "the ground state's order (spins opposed in all of the Co–Co pairs at 2.64 Å and none at 2.90 Å)", "energy_meV_per_magnetic_atom": -49}, {"order": "spins opposed in all of the Co–Co pairs at 2.64 Å and all at 2.90 Å (0.6 μB on Co)", "energy_meV_per_magnetic_atom": -9.4}, {"order": "spins opposed in half of the Co–Co pairs at 2.64 Å and all at 2.90 Å (0.6 μB on Co)", "energy_meV_per_magnetic_atom": -5.3}, {"order": "spins opposed in half of the Co–Co pairs at 2.64 Å and none at 2.90 Å (0.6 μB on Co)", "energy_meV_per_magnetic_atom": -4.1}, {"order": "no moments", "energy_meV_per_magnetic_atom": 0}]}, "structure": {"cell": {"a": 5.403, "b": 4.128, "c": 5.1}, "sites": [["Ta", "4c", 0.1627, 0.25, 0.1316], ["Co", "4c", 0.06, 0.25, 0.6478]], "relaxed_in": "r²SCAN", "starting_structure": "a calculated one from the Alexandria database"}, "ground_state": {"method": "r²SCAN", "program": "dft", "energy_above_hull_meV_per_atom": 69}, "notes_on_the_results": {"notes": ["By their coarse meshes of k-points, the list's energies can be several meV off.", "The crystal lies 69 meV per atom above another structure of this formula, one built by analogy with a form of TaIr, in space group Pm-3m.", "Spins are opposed in all of the Co–Co pairs at 2.64 Å and in none at 2.90 Å. The spins form alternating (010) layers, 2.1 Å apart.", "This is the lowest state found from 21 collinear starts. The list's distances and energies, per Co, are from rougher runs with fewer k-points, on one structure close to the final one. With the two compared states relaxed and with the full k-points, this state lies 27 meV per Co below the state without moments. The list leaves out further states, from −3.2 up."]}}